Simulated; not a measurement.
{"material": "amorphous Si₆₃Ba₂₂Al₁₅ oxynitride with 19% N", "family": "silicate glasses and oxynitrides", "design": {"base": "Si", "second": "Al", "second_percent": 15, "third": "Ba", "third_percent": 22, "fourth": null, "fourth_percent": 0, "nitrogen": 19}, "nominal_atomic_percent": {"Al": 5.87, "Ba": 8.6, "N": 11.57, "O": 49.32, "Si": 24.64}, "method": "One cell of this glass, which learned potentials quenched from the melt and DFT then relaxed. One cell's values scatter about the glass's. Springs kept the hot anions from pairing. So fast a quench leaves more disorder than a real glass has, and the composition may really crystallise or unmix. VASP then calculated the cells in r²SCAN+rVV10 at one k-point, without spin. A cell counts as relaxed if no force is over 0.15 eV/Å. A learned potential proposes how the ions follow a strain or a field, and directions in which it slides are pinned. That can leave one cell's modulus a fifth too high. The moduli are Voigt's averages, an upper bound. Neighbours are counted within 1.32 times the cation's usual distance to its three nearest anions, and their means are over the cations. The mean bond length averages each kind of bond's median. The formation energy is from the elements' crystals and molecules, whose runs had their own cutoff and k-meshes, with no correction. The electrons' responses are plain r²SCAN's. The spectrum is of independent electrons on a finer mesh, with the empty bands raised by HSE06's shift. Tauc's line is fitted where α is 30,000 to 200,000 per cm, and no gap is given where it ends well below the cells' lowest transitions. The index is at 633 nm, from ε∞ in a finite field, with that spectrum's dispersion.", "check_against_measurements": {"summary": "Against measurements on dense films and bulk glasses of oxides and oxynitrides, this method's mean error, and its root-mean-square error in a change, were: density 1% low and 5% (45 cases); Young's modulus 18% low and 21% (29 cases); index 1% high and 3% (34 cases); dielectric constant κ 3% low and 37% (76 cases); Tauc gap 13% low and 23% (31 cases, and 1 with no value). Over amorphous materials of all sorts, they were 1% high and 2% for 50 bond lengths, and 1% high and 13% for 53 coordination numbers. No formation energy or thermal conductivity was compared.", "properties": {"density": {"bar": "met", "least_change_taken_as_resolved": "12%"}, "Young's modulus": {"bar": "missed, with an error in a change of 21% (23% among films), against a bar of 11% and 64% for predicting no change", "least_change_taken_as_resolved": "26%"}, "refractive index": {"bar": "missed, with an error in a change of 4.1% among films, against a bar of 3.5% and 19% for predicting no change", "least_change_taken_as_resolved": "7%"}, "dielectric constant κ": {"bar": "missed, with an error in a change of 37% (45% among films), against a bar of 15% and 90% for predicting no change", "least_change_taken_as_resolved": "45%"}, "Tauc gap": {"bar": "missed, with an error in a change of 23%, against a bar of 9% and 39% for predicting no change", "least_change_taken_as_resolved": "26%"}, "mean bond length": {"bar": "missed, with an error in a change of 2.7% among films, against a bar of 2% and 22% for predicting no change", "least_change_taken_as_resolved": "4%"}, "mean coordination number": {"bar": "missed, with an error in a change of 13% (15% among films), against a bar of 10% and 69% for predicting no change", "least_change_taken_as_resolved": "17%"}}}, "atoms_in_the_cell": {"Al": 6, "Ba": 8, "N": 12, "O": 51, "Si": 26}, "density_g_per_cm3": 3.36, "youngs_modulus_gpa": 80.023, "mean_coordination": 4.725, "mean_bond_length_angstrom": 2.089, "formation_energy_ev_per_atom": -2.708, "bulk_modulus_gpa": 58.305, "shear_modulus_gpa": 31.474, "failures": [], "structure_from_the_learned_potential": {"cubic_cell_side_angstrom": 11.396, "positions_angstrom": {"Al": [[10.419, 7.782, 3.719], [8.533, 7.731, 9.392], [2.218, 4.907, 0.276], [1.22, 9.483, 8.845], [4.827, 10.63, 6.01], [7.635, 4.217, 5.302]], "Ba": [[10.243, 9.087, 0.547], [8.232, 2.883, 8.727], [2.243, 2.705, 6.356], [4.167, 6.606, 4.712], [4.597, 2.113, 2.791], [0.618, 6.025, 7.784], [10.163, 4.879, 1.35], [5.783, 10.695, 10.395]], "N": [[3.746, 6.115, 9.733], [10.721, 7.98, 5.504], [7.791, 4.858, 7.02], [1.721, 1.849, 2.005], [9.405, 0.58, 4.528], [3.044, 11.182, 6.188], [8.727, 6.895, 10.998], [4.823, 4.001, 9.082], [2.016, 6.734, 0.46], [1.106, 1.102, 4.641], [7.726, 1.135, 6.733], [9.421, 10.232, 7.091]], "O": [[1.355, 4.475, 1.712], [9.667, 0.546, 9.403], [2.138, 8.849, 2.168], [1.982, 7.388, 5.931], [2.879, 5.025, 7.228], [9.737, 7.688, 8.07], [0.542, 3.044, 8.284], [3.469, 4.221, 3.669], [3.545, 1.497, 8.481], [6.373, 8.083, 0.481], [6.938, 5.514, 4.337], [1.771, 7.958, 9.481], [4.456, 7.151, 2.142], [0.742, 9.296, 7.236], [3.874, 4.268, 0.337], [3.966, 8.432, 11.075], [6.224, 0.961, 1.123], [9.855, 9.383, 3.201], [2.392, 11.041, 0.745], [8.676, 1.331, 0.205], [1.103, 4.471, 10.392], [1.617, 1.838, 10.613], [1.972, 6.306, 3.292], [7.078, 7.152, 8.636], [10.568, 2.715, 10.551], [8.481, 9.548, 9.63], [5.569, 0.543, 5.124], [9.247, 6.524, 3.423], [8.323, 11.028, 2.116], [9.128, 3.446, 4.741], [2.47, 10.646, 8.99], [6.214, 5.512, 10.969], [8.093, 2.179, 2.649], [0.978, 3.703, 4.063], [11.035, 9.846, 9.524], [5.556, 9.099, 5.51], [7.045, 7.998, 3.627], [1.254, 9.708, 4.687], [7.39, 5.994, 1.783], [3.1, 10.987, 3.433], [4.584, 9.806, 1.638], [7.876, 10.208, 4.799], [6.07, 1.658, 9.529], [8.024, 8.048, 6.108], [6.512, 2.92, 4.885], [0.007, 7.418, 2.253], [4.907, 10.716, 7.806], [5.366, 2.433, 7.049], [5.232, 6.059, 7.264], [10.609, 2.302, 2.862], [11.223, 0.403, 0.346]], "Si": [[1.649, 7.303, 2.008], [2.012, 4.638, 3.189], [4.066, 5.321, 8.217], [10.102, 1.185, 10.866], [9.661, 10.381, 8.833], [6.831, 6.031, 7.556], [4.752, 4.924, 10.556], [8.686, 0.016, 6.033], [7.64, 6.491, 3.302], [6.343, 1.717, 5.943], [9.566, 8.477, 6.653], [7.209, 6.645, 0.278], [4.838, 8.243, 1.101], [2.859, 7.369, 10.518], [9.292, 2.168, 3.807], [0.718, 2.992, 9.851], [8.962, 10.649, 3.55], [1.434, 1.011, 0.642], [7.044, 8.778, 5.04], [3.026, 10.196, 2.01], [2.036, 11.144, 4.771], [4.964, 2.35, 8.631], [3.379, 11.338, 7.883], [0.947, 8.584, 5.824], [7.731, 1.065, 1.517], [0.805, 2.121, 3.366]]}}, "structure_relaxed_by_dft": {"cubic_cell_side_angstrom": 11.371, "positions_angstrom": {"Al": [[10.408, 7.766, 3.713], [8.505, 7.713, 9.382], [2.205, 4.888, 0.271], [1.223, 9.465, 8.827], [4.805, 10.61, 5.985], [7.627, 4.223, 5.304]], "Ba": [[10.2, 9.085, 0.571], [8.195, 2.855, 8.732], [2.224, 2.705, 6.319], [4.154, 6.594, 4.717], [4.586, 2.121, 2.784], [0.581, 5.976, 7.792], [10.126, 4.853, 1.399], [5.777, 10.629, 10.348]], "N": [[3.773, 6.112, 9.71], [10.699, 7.964, 5.504], [7.797, 4.839, 7.026], [1.739, 1.875, 1.985], [9.376, 0.602, 4.524], [3.025, 11.169, 6.17], [8.722, 6.863, 10.975], [4.831, 3.991, 9.056], [2.02, 6.718, 0.441], [1.084, 1.089, 4.602], [7.701, 1.141, 6.732], [9.381, 10.205, 7.084]], "O": [[1.332, 4.484, 1.706], [9.657, 0.539, 9.39], [2.132, 8.84, 2.141], [1.975, 7.365, 5.954], [2.86, 5.005, 7.226], [9.703, 7.672, 8.062], [0.507, 3.01, 8.24], [3.436, 4.207, 3.7], [3.518, 1.511, 8.452], [6.382, 8.052, 0.49], [6.918, 5.541, 4.372], [1.799, 7.939, 9.426], [4.458, 7.118, 2.144], [0.74, 9.328, 7.213], [3.859, 4.251, 0.334], [3.979, 8.421, 11.055], [6.195, 0.956, 1.1], [9.837, 9.366, 3.206], [2.418, 11.026, 0.734], [8.659, 1.34, 0.21], [1.136, 4.447, 10.329], [1.608, 1.814, 10.565], [1.97, 6.303, 3.284], [7.044, 7.145, 8.626], [10.548, 2.721, 10.53], [8.454, 9.527, 9.628], [5.562, 0.542, 5.101], [9.232, 6.509, 3.434], [8.3, 11.003, 2.112], [9.121, 3.478, 4.707], [2.47, 10.628, 8.987], [6.223, 5.46, 10.969], [8.054, 2.181, 2.646], [0.939, 3.698, 4.043], [11.013, 9.802, 9.517], [5.534, 9.079, 5.484], [7.042, 8.009, 3.587], [1.26, 9.664, 4.663], [7.378, 5.962, 1.797], [3.106, 10.955, 3.434], [4.602, 9.777, 1.656], [7.863, 10.192, 4.795], [6.046, 1.632, 9.504], [7.995, 8.019, 6.081], [6.509, 2.93, 4.87], [0.004, 7.399, 2.243], [4.894, 10.702, 7.78], [5.337, 2.431, 7.018], [5.227, 6.031, 7.224], [10.574, 2.29, 2.819], [11.205, 0.404, 0.367]], "Si": [[1.647, 7.29, 1.987], [1.986, 4.633, 3.189], [4.062, 5.31, 8.196], [10.086, 1.188, 10.851], [9.641, 10.346, 8.819], [6.822, 6.01, 7.552], [4.754, 4.903, 10.531], [8.666, 0.029, 6.03], [7.624, 6.486, 3.307], [6.33, 1.722, 5.923], [9.536, 8.454, 6.639], [7.209, 6.607, 0.287], [4.847, 8.218, 1.108], [2.872, 7.358, 10.484], [9.268, 2.179, 3.791], [0.714, 2.974, 9.809], [8.954, 10.642, 3.547], [1.448, 1.009, 0.636], [7.025, 8.766, 5.015], [3.039, 10.175, 2.004], [2.024, 11.113, 4.753], [4.947, 2.341, 8.603], [3.361, 11.322, 7.864], [0.944, 8.567, 5.827], [7.699, 1.064, 1.512], [0.794, 2.113, 3.33]]}}, "run_times": ["melt and quench on the learned potential PET-MAD-S 1.6 (with VASP's single points, to correct its pressure), 6 runs (102 to 105 atoms): 5,887 to 6,393 s each on 4 vCPUs (AMD EPYC).", "r²SCAN+rVV10 relaxation in VASP, 6 runs (102 to 105 atoms): 306 to 1,103 s each on 16 vCPUs (AMD EPYC, Intel Xeon).", "r²SCAN response to a field in VASP, 4 runs (102 to 105 atoms): 1,110 to 2,342 s each on 16 vCPUs (AMD EPYC).", "r²SCAN+rVV10 force constants in VASP, 4 runs (102 to 105 atoms): 441 to 1,189 s each on 16 vCPUs (AMD EPYC).", "r²SCAN+rVV10 elastic constants in VASP, 6 runs (102 to 105 atoms): 687 to 1,644 s each on 16 vCPUs (AMD EPYC).", "HSE06 levels in VASP, 4 runs (102 to 105 atoms): 150 to 221 s each on 16 vCPUs (AMD EPYC).", "r²SCAN optical spectrum in VASP, 4 runs (102 to 105 atoms): 616 to 788 s each on 16 vCPUs (AMD EPYC)."]}